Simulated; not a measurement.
{"formula": "AgMgAlCl6", "space_group": "P-31c", "property": "relaxed structure and formation energy", "method": {"name": "r²SCAN", "program": "dft", "known_error": "On oxides and halides in our tests, it missed measured formation enthalpies by 0.07 eV per atom and volumes by 1% on average. Its competing phases and elements may have used any of our builds. Put on one zero, their energies agreed within 0.13 meV per atom in nine of ten, but about one magnetic run in fifty ended in another state."}, "notes": ["A learned potential took the relaxation's first steps, and DFT finished it. No distortion of lower symmetry was looked for, except any that an order of spins or orbitals brings, so the crystal may be unstable against one.", "The hull is built from a list of measured and predicted phases of these elements, in the same method. Most of those were relaxed by a learned potential and then loosely by DFT, which in a few left the potential's cell as it was.", "In our tests the cohesive energies of 22 transition metals missed by 0.4 eV per atom on average, and a compound carries its elements' errors in proportion.", "The formation energy is relative to fcc Ag, hcp Mg, fcc Al and Cl₂ molecules.", "Our list of phases has no other structure of this formula, so none was compared.", "r²SCAN puts Cu's and Ag's filled d levels too high, so such a compound's gap is typically 1 to 2 eV too narrow, and can close."], "values": {"formation_energy_eV_per_atom": -1.645, "energy_above_hull_meV_per_atom": 29, "cohesive_energy_eV_per_atom": 3.42, "band_gap_eV": 3.72, "gap_is_direct": false, "least_direct_gap_eV": 3.75, "density_g_per_cm3": 3.09, "volume_Å3_per_atom": 22.22, "magnetic_order": "none", "dimensions_of_bonding": 3, "is_polar": false, "nearest_neighbours_Å": {"Al–Cl": 2.34, "Mg–Cl": 2.49, "Ag–Cl": 2.77}, "neighbours": {"Ag": "6 Cl at 2.77 Å [AgCl₆ octahedron]", "Mg": "6 Cl at 2.49 Å [MgCl₆ octahedron, angles 80 to 94°]", "Al": "6 Cl at 2.34 Å [AlCl₆ octahedron, angles 87 to 93°]", "Cl": "1 Al at 2.34 Å, 1 Mg at 2.49 Å and 1 Ag at 2.77 Å"}, "shortest_distances_of_other_pairs_Å": {"Mg–Al": 3.6}, "lowest_mixture_of_other_formulas": [{"formula": "AgAlCl4", "space_group": "P2_1/c", "share_of_atoms": 0.667, "formation_energy_eV_per_atom": -1.428, "structure_is_from": "our own calculations"}, {"formula": "MgCl2", "space_group": "R-3m", "share_of_atoms": 0.333, "formation_energy_eV_per_atom": -2.164, "structure_is_from": "the Materials Project"}], "energy_above_that_mixture_meV_per_atom": 29}, "structure": {"cell": {"a": 6.235, "c": 11.877}, "sites": [["Ag", "2b", 0, 0, 0], ["Mg", "2c", "1/3", "2/3", 0.25], ["Al", "2d", "2/3", "1/3", 0.25], ["Cl", "12i", 0.0191, 0.37, 0.6363]], "relaxed_in": "r²SCAN", "before_relaxation": {"source": "a calculated one from the Alexandria database", "space_group": "P-31c", "cell": {"a": 6.293, "c": 12.081}, "sites": [["Ag", "2b", 0, 0, 0], ["Mg", "2c", "1/3", "2/3", 0.25], ["Al", "2d", "2/3", "1/3", 0.25], ["Cl", "12i", 0.0194, 0.3712, 0.6377]]}}, "notes_on_the_results": {"notes": ["Through its 6 Cl, Ag shares corners with 6 Mg and 6 Al. Through its 6 Cl, Mg shares edges with 3 Al, and corners with 6 Ag. Through its 6 Cl, Al shares edges with 3 Mg, and corners with 6 Ag.", "No moments survive from a start with parallel spins.", "The band gap is indirect, from M to Γ. The least direct gap lies at Γ."]}, "run_times": {"relaxation_and_ground_state": ["The learned potential PET-MAD, first guess at the structure, which DFT may not use (18 atoms): 17 s on 4 vCPUs (AMD EPYC).", "r²SCAN single point, 2 runs (18 atoms): 22 s (32 k-points, spin-polarised) and 24 s (144 k-points) on 4 vCPUs (Intel Xeon).", "r²SCAN relaxation (18 atoms, 32 k-points, 4 steps): 24 s on 4 vCPUs (Intel Xeon).", "r²SCAN single point with band energies, 2 runs (18 atoms, 32 k-points): 5 s (bands at 38 k-points) and 8 s (bands at 33 k-points) on 16 vCPUs (Intel Xeon).", "Together these used 9.3 vCPU-minutes."]}}